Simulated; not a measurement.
{"formula": "AgCuCr2O4", "space_group": "P-6m2", "property": "piezoelectric response", "method": {"name": "r²SCAN+U (U = 1 eV on Cr), from the Berry phases and stresses of strained cells, the Born charges and the vibrations at Γ, at 0 K, with those charges from Berry phases, and with the electronic permittivity in HSE06, in its magnetic order and averaged over that order's domains", "program": "dft", "known_error": "In our tests of r²SCAN on three crystals like wurtzite, d₃₃ was 2 to 20% from the measured one, and a soft crystal's coefficients, or those whose electrons' and atoms' parts largely cancel, can be much further off; none of those tests was on a magnet."}, "notes": ["Perturbation theory here doesn't take r²SCAN with spin, so the electronic permittivity, on which k² and g rest in part, is HSE06's. In our tests HSE06's electronic permittivity was 5% below the measured one in MnO, and 7 to 25% below PBEsol+U's in four oxides.", "The coefficients are the independent ones of one structural domain, in Voigt's notation, with x along a and y in the plane of a and b. e is for a held strain, and d for a free crystal. Both change sign in the inverted crystal.", "The remaining notes are on the crystal's structure and ground state.", "In our tests on oxides, the gap in r²SCAN with a U missed measured ones by 0.5 eV on average, and was about as often too wide as too narrow.", "r²SCAN+U can choose the wrong magnetic order, or give one to a crystal that really has none."], "caution": "Some of these results are doubtful; see the notes after them.", "values": {"largest_longitudinal_e_C_per_m2": 0.0, "largest_longitudinal_d_pC_per_N": 0.0, "largest_shear_d_pC_per_N": 0.0, "size_of_hydrostatic_d_pC_per_N": 0.0, "largest_longitudinal_g_mV_m_per_N": 0.2, "largest_thickness_coupling_k2_percent": 0.0, "largest_shear_thickness_coupling_k2_percent": 0.0, "largest_clamped_film_e31f_C_per_m2": 0.0, "largest_harvesting_figure_GPa": 0.0, "e_C_per_m2": {"e22": 0.0}, "d_pC_per_N": {"d22": 0.0}, "elastic_constants_GPa": {"C11": 245, "C12": 81.7, "C13": 118, "C33": 454, "C44": 20.1}}, "structure": {"cell": {"a": 2.978, "c": 11.902}, "sites": [["Ag", "1a", 0, 0, 0], ["Cu", "1d", "1/3", "2/3", 0.5], ["Cr", "2i", "2/3", "1/3", 0.2608], ["O", "2g", 0, 0, 0.1763], ["O", "2h", "1/3", "2/3", 0.3457]], "relaxed_in": "r²SCAN+U (U = 1 eV on Cr)", "starting_structure": "a calculated one from the Open Quantum Materials Database"}, "ground_state": {"method": "r²SCAN+U", "program": "dft", "energy_above_hull_meV_per_atom": 0, "magnetic_order": "antiferromagnetic"}, "notes_on_the_results": {"notes": ["The longitudinal e is largest in size along the lattice's [1 −1 0], at 0.00 C/m². Of that, 0.00 comes from the electrons with the atoms held, and 0.00 from the atoms' shifts.", "A plate's most nearly longitudinal thickness vibration has a coupling k² of under 0.1%, however the plate is cut. A shear thickness vibration's k² is under 0.1% in any cut.", "In a film that its substrate holds in the plane, the transverse coefficient e₃₁,f, which is the charge on its faces for a stretch in the plane, is up to 0.00 C/m² in size, with the film's normal along the lattice's [1 −1 0]. The harvesting figure e₃₁,f²/ε is under 0.1 GPa.", "In size, the largest longitudinal d is 0.0 pC/N, along the lattice's [1 −1 0]. The largest voltage coefficient g of a plate with electrodes on its faces, which is d over the free crystal's permittivity, both along its normal, is 0.2 mV m/N, along the lattice's [1 −1 0]. The largest shear coefficient of any cut is 0.0 pC/N in size, with the field along a, and the shear in a plane that contains the field. The crystal isn't polar, so an equal pressure on all sides gives no polarisation.", "No total e here reaches 0.1 C/m², and two programs' values can differ by 0.02 C/m², so e and the figures that follow from it are rough.", "For comparison, the crystal was relaxed again and calculated wholly in PBEsol, with a U of 2.8 eV on Cr. Its volume there is 1.1% smaller. Its gap on the k-mesh is then 1.57 eV. That gives a largest longitudinal e of 0.00 C/m² and d of 0.0 pC/N. That relaxation, and any run in PBEsol with phonons or Berry phases, count in this record's times, but not in its values.", "The remaining notes are on the crystal's structure and ground state.", "In its magnetic order, a distortion strains the crystal by up to 0.3% and shifts atoms by up to 0.01 Å, which is averaged out in the structure that is given."]}, "run_times": {"this_property": ["r²SCAN+U finite-difference Γ-point phonons with their ground state (32 atoms, 48 k-points, spin-polarised): 28 min on 16 vCPUs (Intel Xeon).", "r²SCAN+U single point with Berry-phase polarisation, 34 runs (32 atoms, spin-polarised): from 84 s (150 k-points) to 5.0 min (252 k-points) on 16 vCPUs (Intel Xeon), summing to 1.8 h.", "HSE06 single point (32 atoms, 12 k-points, spin-polarised): 2.9 min on 16 vCPUs (Intel Xeon).", "HSE06 DFPT permittivity and Born charges with their ground state (32 atoms, 12 k-points, further k-points of its own for the field's response, spin-polarised): 16 min on 32 vCPUs (Intel Xeon).", "PBEsol+U single point (32 atoms, 32 k-points, spin-polarised): 42 s on 4 vCPUs (Intel Xeon).", "PBEsol+U single point (32 atoms, 120 k-points, spin-polarised): 63 s on 16 vCPUs (Intel Xeon).", "PBEsol+U relaxation (32 atoms, 32 k-points, spin-polarised, 6 steps): 46 s on 16 vCPUs (Intel Xeon).", "PBEsol+U single point with band energies, 5 runs (32 atoms, 120 k-points, spin-polarised): from 51 s (bands at 10 k-points) to 1.9 min (bands at 76 k-points) on 16 vCPUs (Intel Xeon), summing to 7.4 min.", "PBEsol+U DFPT Γ-point phonons, permittivity and Born charges with their ground state (32 atoms, 48 k-points, further k-points of its own for the field's response, spin-polarised): 10 min on 16 vCPUs (Intel Xeon).", "PBEsol+U single point with Berry-phase polarisation, 7 runs (32 atoms, 252 k-points, spin-polarised): 1.9 to 2.9 min each on 16 vCPUs (Intel Xeon), summing to 17 min.", "Together these used 56 vCPU-hours."]}}